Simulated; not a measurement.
{"formula": "GaAlTe3", "space_group": "Cc", "property": "point defect", "of": {"defect": "Ga vacancy"}, "method": {"name": "r²SCAN+rVV10 supercell at one k-point, searched from several starting structures in PBEsol, corrected for its size, and set against HSE06's band edges", "program": "VASP 6.6.1, with our DFT code for the band edges and the permittivity, and pydefect 0.10.1 for the correction", "known_error": "This sort of defect wasn't checked systematically, but donors' levels deeper than 0.1 eV were 0.4 eV from measured ones on average, and anion vacancies' 0.6 eV, and localised holes were up to 0.8 eV too deep; formation energies were 0.5 eV off for Schottky and Frenkel pairs, nearly all in halides, and a like calculation of neutral oxygen vacancies was 0.8 eV off."}, "notes": ["Charges from +1 to −3 were calculated, in a supercell of 50 atoms whose images lie 11.7 Å apart. There, at one mean-value k-point, away from Γ, VASP relaxed 33 defect structures with PBEsol, and then, with r²SCAN+rVV10, the best at each charge that the defect held. A relaxation stops, often at its first step in the second functional, once it is predicted to gain under 4 meV more in the first or 8 meV in the second, and that gain is counted. One that runs out of steps may have up to 50 meV left. The size correction (after Kumagai and Oba) uses a static permittivity of 10.7 to 13.4 by axis.", "At a charge of −1 or above, the vacancy's holes can bond the anions around it in many ways. So further starting structures brought those anions together, or moved one towards the empty site. The most promising new structures, if any, were also relaxed in r²SCAN+rVV10, and count where it finds them clearly lower. A still lower one isn't ruled out.", "The remaining notes are on the crystal's structure and ground state.", "Without spin–orbit coupling, a narrow gap in r²SCAN+rVV10 of a compound of Sb, Te, Hg or Tl can be too wide as well as too narrow.", "With spin–orbit coupling a gap in r²SCAN+rVV10 is usually too narrow, so it needn't be nearer the real one than the gap without."], "caution": "Some of these results are doubtful; see the notes after them.", "structure": {"cell": {"a": 7.243, "b": 12.686, "c": 7.218, "beta": 108.55}, "sites": [["Ga", "4a", 0, 0.2505, 0], ["Al", "4a", 0.0284, 0.0866, 0.5042], ["Te", "4a", 0.3623, 0.4225, 0.6183], ["Te", "4a", 0.3894, 0.2375, 0.1119], ["Te", "4a", 0.3994, 0.083, 0.6456]], "relaxed_in": "r²SCAN+rVV10", "starting_structure": "a calculated one, made by putting other elements into a structure from the Materials Project or the Crystallography Open Database and relaxing it with the learned potential PET-OMat"}, "values": {"host_band_gap_eV": 1.4, "stable_charges": [1, 0, -1, -2, -3], "transition_levels": [{"charges": "+1/0", "above_valence_band_eV": 0.29, "below_conduction_band_eV": 1.11}, {"charges": "0/-1", "above_valence_band_eV": 0.48, "below_conduction_band_eV": 0.92}, {"charges": "-1/-2", "above_valence_band_eV": null, "below_conduction_band_eV": null}, {"charges": "-2/-3", "above_valence_band_eV": 1.29, "below_conduction_band_eV": 0.11, "kind": "hole localised at the defect"}], "formation_energy_with_fermi_level_at_valence_band_top_eV": {"+1": 1.2, "0": 1.49, "-1": 1.97, "-2": 2.65, "-3": 3.94}, "formation_energy_with_fermi_level_in_mid_gap_eV": 1.25, "growth_for_these_energies": {"favours_the_defect": "most", "chemical_potentials_from_elements_at_0_K_eV": {"Ga": -0.88}, "in_equilibrium_with": ["solid Ga₂Te₃ from the Materials Project", "solid Ga₂Te₅ from the Materials Project"]}, "opposite_growth": {"chemical_potentials_from_elements_at_0_K_eV": {"Ga": -0.67}, "in_equilibrium_with": ["solid Ga₂Te₃ from the Materials Project", "solid Ga₇Te₁₀ from the Materials Project"], "adds_to_formation_energy_eV": 0.21}, "unpaired_electrons": {"+1": 0, "0": 1, "-1": 0, "-2": 1, "-3": 0}, "capture_of_a_carrier": {"charge_before": 0, "captures": "electron", "zero_phonon_line_eV": 0.92, "relaxation_energy_eV": 0.39, "mean_phonon_energy_meV": 20, "huang_rhys_factor": 19.8, "classical_barrier_to_nonradiative_capture_eV": 0.18, "emission_peak_if_radiative_eV": 0.53, "emission_width_at_300_K_eV": 0.34}}, "ground_state": {"method": "r²SCAN+rVV10", "program": "our DFT code", "energy_above_hull_meV_per_atom": 2, "magnetic_order": "none"}, "notes_on_the_results": {"notes": ["Aligned by the mean electrostatic potential, HSE06's valence-band top lies 0.23 eV below r²SCAN+rVV10's, and its conduction-band bottom 0.19 eV above r²SCAN+rVV10's, whose gap is 0.98 eV with the supercell's settings. These values leave out spin–orbit coupling, which narrows the ground state's gap by 0.15 eV. Unless it is said below, a deep level stays put while those edges move, so its depth changes by that edge's shift.", "The level (−1/−2) isn't settled, since if the localised hole comes out too deep, it comes out too near the valence band. The crossing (−1/−3) doesn't depend on that, and lies 0.98 eV above the valence-band top. At the level (−2/−3) the hole is localised on a single Te (one with 1 Al neighbour). Its energy is taken from the orbital that it empties, in the distorted cell with that orbital filled, since r²SCAN would spread it out, and moves with the valence-band top from r²SCAN to HSE06.", "At a charge of −3, its 4 nearest Te (at first 2.57 to 2.68 Å away) move about 0.15 Å inwards. At a charge of −1, one Te atom nearby moves 1.2 Å towards the site, and then has 1 Al at 2.58 Å and 1 Te at 2.97 Å. At a charge of 0, with one unpaired electron and 75% of the atoms' spin on two Te, one Te atom nearby moves 1.4 Å towards the site, and then has 1 Al at 2.63 Å and 1 Te at 3.06 Å, and 3 atoms have between them formed 2 Te–Te bonds of 3.06 to 3.25 Å. At a charge of +1, one Te atom nearby moves 1.9 Å towards the site, and then has 1 Al at 2.73 Å and 2 Te at 2.87 to 3.24 Å, and 4 atoms have between them formed 3 Te–Te bonds of 2.87 to 3.24 Å. At a charge of −2 the defect has the localised hole. 65% of its orbital is on one Te, with 6% on another Te nearby. The first Te's bond to Al, of 2.44 Å, lengthens by 0.06 Å.", "These energies put the crystal 2 meV per atom above its competing phases of other formulas, which is within the functional's error, so it is taken as level with them, which narrows the chemical potentials' range or fixes them.", "At a charge of 0 the defect can capture an electron from the conduction-band bottom, which frees 0.92 eV. The atoms then move, by 6.7 amu^½ Å in mass-weighted distance, and give 0.39 eV to phonons, so the emission peaks at 0.53 eV. Of that relaxation, 0.04 eV is the correction for the cell's size, mostly for the ions' polarisation beyond it. The motion and its forces are only those within the cell. By the forces that set off that motion, the phonons' mean energy is 20 meV, and so the Huang–Rhys factor is 20. That makes the band 0.21 eV wide at half its height in the cold, and 0.34 eV at 300 K. The two states' parabolas cross 0.18 eV up, which is the classical barrier to capture without light. Any error in HSE06's gap passes into these energies. Stiff modes rule the phonons' mean energy, so the Huang–Rhys factor is a lower bound. In our tests in GaN, this method's emission peaks were 0.15 to 0.9 eV too low.", "These numbers aren't settled, and are only for information. Counted from the valence-band top, the runs put the level (−1/−2) at 0.68 eV.", "With the Fermi level less than 0.09 eV below the conduction-band bottom its energy is below zero, so it would form until it had pushed the Fermi level back.", "The size correction reaches 1.7 eV, so the energy at a charge of −3 is less sure. The level (−2/−3) lies so near the conduction-band bottom that the charge −3 may not be stable. The charges 0 and −1 are stable by 0.10 eV at most, which is within this method's error, so they may not all be stable. Only the nearest neighbours are listed, so longer bonds may be left out."]}, "run_times": {"this_property": ["Our DFT code, r²SCAN single point, 2 runs (10 atoms): 13 s (36 k-points) and 28 s (5×5×5 k-mesh) on 4 vCPUs.", "Our DFT code, r²SCAN single point with band energies (10 atoms, 36 k-points, bands at 79 k-points): 13 s on 16 vCPUs (AMD EPYC).", "Our DFT code, r²SCAN single point with band energies, 3 runs (10 atoms, 36 k-points): from 18 s (bands at 10 k-points) to 29 s (bands at 45 k-points) on 4 vCPUs (AMD EPYC), summing to 69 s.", "Our DFT code, HSE06 single point with band energies (10 atoms, 60 k-points, bands at 4 k-points): 3.8 min on 16 vCPUs (Intel Xeon).", "Our DFT code, r²SCAN single point with band energies (10 atoms, 4×4×4 k-mesh, bands at 4 k-points): 19 s on 4 vCPUs (Intel Xeon).", "Our DFT code, r²SCAN DFPT Γ-point phonons, permittivity and Born charges with their ground state (10 atoms, 80 k-points, 7×7×7 k-mesh for the density and further k-points of its own for the field's response): 6.0 min on 16 vCPUs (Intel Xeon).", "pydefect, finite-size charge corrections, 48 runs: 1 to 4 s each on 4 vCPUs (AMD EPYC), summing to 1.9 min.", "Its runs, timed or not, include those on the perfect crystal, and any on an element, but not those behind its hull of competing phases."]}}